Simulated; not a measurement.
{"formula": "InAs", "space_group": "F-43m", "property": "a dopant's or impurity's charge states, levels and formation energy", "of": {"defect": "Fe on In's site"}, "series": ["Guests on In's site in InAs (F-43m)", "Fe on In's site in different crystals"], "results": {"r²SCAN+rVV10": {"method": {"name": "r²SCAN+rVV10 supercell at one k-point, searched from several starting structures in PBEsol, corrected for its size, and set against HSE06's band edges, with the energies of the states that are stable or nearly so from a larger supercell of 128 atoms at four k-points", "program": "VASP 6.6.1 for the supercells and the alignment of the band edges, and our DFT code for the host's permittivities, gap in HSE06 and competing phases, with our own scripts for the search, the relaxations and the size correction", "known_error": "As it's run here, against 45 measured levels of 3d metals on a site (19 in Si or Ge), this method was 0.21 eV off on average, or 17% of the gap (101% at worst), and mostly too high, where guessing mid-gap is 24% off. Any that it didn't find in the gap (8) count as at its edge. That missed our pass mark, since it often mistook the change from one guest to another. As it's run here, 30 levels of 3d metals were 0.19 eV from measured ones on average, or 22% of their mean depth, and mostly too high. Any that it didn't find in the gap (1) count as at its edge. For impurities of all sorts it missed our pass mark in Ge, since it lacked over a fifth of the levels and it often mistook the change from one guest to another: 29 levels were 24% of the gap off on average, and mostly too high. The tests of the method as it's run here weren't blind: the calculation, and our rules for which values count, were refined after results on those cases had been seen, though nothing was fitted to them. With earlier builds and no larger supercell, a blind test passed our mark on 28 levels of Ti to Cu, nearly all in tetrahedral semiconductors, whose depths were 0.18 eV from measured ones on average (21% of the mean depth), though both in gaps of over 3.5 eV were 0.8 eV too high. Formation energies were checked only for 8 interstitial 3d metals in Si, and were 0.43 eV (16%) from measured ones on average, and mostly too low.", "formation_energies": "They are VASP's, all raised by 0.01 eV, which is our DFT code's difference from it on single points at a charge of 0, each with its own elements. That is because VASP's PAW files here are lighter."}, "values": {"host_band_gap_in_HSE06_eV": 0.43, "stable_charges": [0], "transition_levels": [], "formation_energy_with_fermi_level_at_valence_band_top_eV": {"0": 1.07, "-1": 1.72}, "formation_energy_with_fermi_level_in_mid_gap_eV": 1.07, "growth_for_these_energies": {"favours_the_defect": "most", "chemical_potentials_from_elements_at_0_K_eV": {"Fe": -0.02, "In": -0.48}, "in_equilibrium_with": ["solid Fe₁₄As from our own calculations", "solid FeAs₂ from the Materials Project"]}, "unpaired_electrons": {"0": 5}}, "bader_charges": {"method": "Bader's partition of r²SCAN+rVV10's density in our DFT code, on VASP's structures and spins, in units of e. They are usually much smaller than formal charges.", "by_the_cell's_charge": {"0": {"guest": 0.86, "atom_that_it_replaces": 0.84, "nearest_neighbours": [{"element": "As", "count": 4, "mean_charge": -0.84, "in_the_perfect_crystal": -0.84}]}}}, "second_code": {"method": "Our DFT code repeated the stable states in r²SCAN+rVV10 as single points on VASP's structures and spins, with its own PAW files and its own energies of the elements. It then searched each for a lower electronic state, with the spin free and the atoms held. The structures, the band edges, any change in a larger supercell and any hydrogen-like estimate are taken from the first calculation, so those aren't checked.", "formation_energy_from_the_elements_in_mid_gap": {"VASP_eV": 1.51, "dft_eV": 1.52, "difference_as_percent": 0.8}, "search_by_charge": {"0": "It found no state more than 0.05 eV lower."}}}, "HSE06": {"method": {"name": "HSE06 supercell at one k-point, with the atoms relaxed from where r²SCAN+rVV10 left them after a search in PBEsol, and corrected for its size, with r²SCAN+rVV10's changes of energy in a larger supercell of 128 atoms at four k-points", "program": "Our DFT code, after the semilocal runs in VASP 6.6.1, with our own scripts for the search, the relaxations and the size correction", "known_error": "As it's run here, against 45 measured levels of 3d metals on a site (19 in Si or Ge), this method was 0.18 eV off on average, or 16% of the gap (101% at worst), where guessing mid-gap is 24% off. Any that it didn't find in the gap (7) count as at its edge. That missed our pass mark, since it often mistook the change from one guest to another. As it's run here, 30 levels of 3d metals were 0.18 eV from measured ones on average, or 21% of their mean depth. Any that it didn't find in the gap (5) count as at its edge. For impurities of all sorts it missed our pass mark in Ge, since it lacked over a fifth of the levels and it often mistook the change from one guest to another: 30 levels were 24% of the gap off on average, and mostly too high. The tests of the method as it's run here weren't blind: the calculation, and our rules for which values count, were refined after results on those cases had been seen, though nothing was fitted to them."}, "values": {"host_band_gap_eV": 0.43, "stable_charges": [0, -1], "transition_levels": [{"charges": "0/-1", "above_valence_band_eV": 0.29, "below_conduction_band_eV": 0.13}]}}, "DD-RSH-CAM": {"method": {"name": "DD-RSH-CAM supercell at one k-point, with the atoms relaxed from where r²SCAN+rVV10 left them after a search in PBEsol, and corrected for its size, with r²SCAN+rVV10's changes of energy in a larger supercell of 128 atoms at four k-points", "program": "Our DFT code, after the semilocal runs in VASP 6.6.1, with our own scripts for the search, the relaxations and the size correction", "known_error": "As it's run here, against 42 measured levels of 3d metals on a site (19 in Si or Ge), this method was 0.23 eV off on average, or 19% of the gap (89% at worst), where guessing mid-gap is 24% off. Any that it didn't find in the gap (7) count as at its edge. That missed our pass mark, since it often mistook the change from one guest to another. It gave no value for 3 more. As it's run here, 27 levels of 3d metals were 0.44 eV from measured ones on average, or 51% of their mean depth. We count that as a miss. Any that it didn't find in the gap (7) count as at its edge. It gave no value for 3 more, which may be the harder ones. For impurities of all sorts it missed our pass mark in Ge, since it lacked over a fifth of the levels and it often mistook the change from one guest to another: 30 levels were 23% of the gap off on average, and mostly too high. The tests of the method as it's run here weren't blind: the calculation, and our rules for which values count, were refined after results on those cases had been seen, though nothing was fitted to them."}, "values": {"host_band_gap_eV": 0.53, "stable_charges": [0, -1], "transition_levels": [{"charges": "0/-1", "above_valence_band_eV": 0.27, "below_conduction_band_eV": 0.27}], "capture_of_a_carrier": {"check_of_the_relaxation_energy": {"method": "r²SCAN+rVV10 in VASP, on its own structures, corrected for each cell's size", "in_the_first_supercell_at_one_k_point_eV": 0.07, "in_128_atoms_with_four_k_points_eV": 0.08}, "charge_before": -1, "captures": "hole", "zero_phonon_line_eV": 0.27, "relaxation_energy_eV": 0.12, "mean_phonon_energy_meV": 23, "huang_rhys_factor": 5.2, "classical_barrier_to_nonradiative_capture_eV": 0.04, "emission_peak_if_radiative_eV": null, "emission_width_at_300_K_eV": null}}}}, "agreement": "The functionals r²SCAN+rVV10, HSE06 and DD-RSH-CAM disagree on whether this defect can turn negative (an acceptor level): in r²SCAN+rVV10 it is stable at a charge of 0; in HSE06 and DD-RSH-CAM at 0 and −1. A level counts here however deep it is, and needn't dope the crystal. The one level that can be compared is (0/−1): HSE06 and DD-RSH-CAM put it 67% and 51% of the way up their gaps, and differ by 16% of the gap. These results aren't independent: the hybrids start from r²SCAN+rVV10's structures and spins, or from each other's, and try no other charge, and r²SCAN+rVV10 takes HSE06's band edges.", "formation_energy_from_the_elements_in_mid_gap": {"about": "The guest comes from its element at 0 K, and any atom that it replaces returns to its own, so no compound limits their chemical potentials. The Fermi level is in the middle of HSE06's gap, and each method has its own lowest charge there. The elements have r²SCAN's structures and magnetic orders in each method, but for weak moments and moves worth under 0.05 eV, and any change that r²SCAN found in a larger supercell is added in each. Unless it's noted otherwise, the r²SCAN and rev-vdW-DF2 values are VASP's, shifted by our DFT code's difference from it on single points in r²SCAN. The HSE06 value comes from the same code and supercells as its levels, with no dispersion forces. The rev-vdW-DF2 value comes from single points in VASP on r²SCAN's structures and spins, at each charge within 0.5 eV of the lowest in r²SCAN. HSE06's and rev-vdW-DF2's formation energies haven't been checked against measurements. HSE06's value rests on elemental Fe, and a hybrid is poorly suited to a magnetic metal.", "r²SCAN+rVV10": {"program": "VASP, shifted towards our DFT code", "charge": 0, "energy_eV": 1.52}, "HSE06": {"program": "our DFT code", "charge": 0, "energy_eV": 1.08, "by_charge_with_fermi_level_at_valence_band_top_eV": {"0": 1.08, "−1": 1.37}}, "rev-vdW-DF2": {"program": "VASP, shifted towards our DFT code", "charge": 0, "energy_eV": 1.41}, "agreement": {"on_the_sign": "they agree", "spread_eV": 0.44, "spread_as_percent_of_the_mean_size": 33}}, "explaining_quantities": {"about": "These are for the first supercell, and the charges that came out stable, except those whose energy is only an estimate. Each functional relaxes from the last one's structure, and stops once it's predicted to gain under 8 meV more (16 in r²SCAN, after its first step), so distances may be a few hundredths of an Å off its own minimum, or still the last one's. One k-point can split bonds that should be equal, by as much as 6% for a soft centre in a narrow gap, and so a splitting of that size doesn't show a real distortion. A guest's move off its site may be false too. Orbitals are Kohn–Sham ones at the supercell's one k-point, which misses the band edges, and count from that functional's own valence-band top with no correction for the cell's charge, so they aren't transition levels. The nearest atoms needn't all be bonded.", "host_band_edges_on_r²SCAN+rVV10's_structure_with_the_mean_potentials_aligned": {"r²SCAN+rVV10": {"valence_band_top_eV": 0.0, "conduction_band_bottom_eV": 0.13}, "HSE06": {"valence_band_top_eV": -0.16, "conduction_band_bottom_eV": 0.26}}, "host_static_permittivity_in_HSE06_principal_values": [14.7, 14.7, 14.7], "r²SCAN+rVV10": {"moments_and_shares": "within VASP's atomic spheres", "nearest_atoms_of_the_replaced_atom_Å": {"As": [2.63, 2.63, 2.64, 2.64]}, "by_charge": {"0": {"nearest_atoms_Å": {"As": [2.43, 2.44, 2.46, 2.46]}, "guest_off_its_site_Å": 0.05, "largest_move_of_a_host_atom_Å": 0.24, "the_cell's_moment_μB": 5, "moment_on_the_guest_μB": 3.58, "highest_filled_orbital": {"eV": 0.0, "percent_on_the_guest": 5}, "lowest_empty_orbital": {"eV": 0.56, "percent_on_the_guest": 75}}}}, "HSE06": {"moments_and_shares": "Hirshfeld's and Voronoi's, in our DFT code", "nearest_atoms_of_the_replaced_atom_Å": {"As": [2.63, 2.63, 2.64, 2.64]}, "by_charge": {"0": {"nearest_atoms_Å": {"As": [2.46, 2.47, 2.49, 2.49]}, "guest_off_its_site_Å": 0.04, "largest_move_of_a_host_atom_Å": 0.2, "the_cell's_moment_μB": 5, "moment_on_the_guest_μB": 3.87, "highest_filled_orbital": {"eV": -0.11, "percent_on_the_guest": 2}, "lowest_empty_orbital": {"eV": 1.17, "percent_on_the_guest": 50}}, "-1": {"nearest_atoms_Å": {"As": [2.49, 2.49, 2.49, 2.49]}, "guest_off_its_site_Å": 0.06, "largest_move_of_a_host_atom_Å": 0.19, "the_cell's_moment_μB": 4, "moment_on_the_guest_μB": 3.56, "highest_filled_orbital": {"eV": -0.03, "percent_on_the_guest": 4}, "lowest_empty_orbital": {"eV": 1.92, "percent_on_the_guest": 9}}}}, "DD-RSH-CAM": {"moments_and_shares": "Hirshfeld's and Voronoi's, in our DFT code", "nearest_atoms_of_the_replaced_atom_Å": {"As": [2.63, 2.63, 2.64, 2.64]}, "by_charge": {"0": {"nearest_atoms_Å": {"As": [2.49, 2.49, 2.5, 2.5]}, "guest_off_its_site_Å": 0.04, "largest_move_of_a_host_atom_Å": 0.17, "the_cell's_moment_μB": 5, "moment_on_the_guest_μB": 4.25, "highest_filled_orbital": {"eV": -0.12, "percent_on_the_guest": 1}, "lowest_empty_orbital": {"eV": 1.61, "percent_on_the_guest": 57}}, "-1": {"nearest_atoms_Å": {"As": [2.53, 2.53, 2.54, 2.54]}, "guest_off_its_site_Å": 0.06, "largest_move_of_a_host_atom_Å": 0.14, "the_cell's_moment_μB": 4, "moment_on_the_guest_μB": 3.78, "highest_filled_orbital": {"eV": -0.05, "percent_on_the_guest": 2}, "lowest_empty_orbital": {"eV": 2.06, "percent_on_the_guest": 2}}}}}, "structure": {"host": {"relaxed_in": "r²SCAN+rVV10", "relaxed_by": "our DFT code", "cell": {"a": 6.082}, "sites": [["In", "4a", 0, 0, 0], ["As", "4c", 0.25, 0.25, 0.25]], "starting_structure": "a measured one from the Crystallography Open Database"}, "defect_in_r²SCAN+rVV10": {"supercell_vectors_Å": [[9.123, 0.0, -9.123], [0.0, 9.123, -9.123], [9.123, 9.123, 0.0]], "the_16_nearest_atoms_from_the_guest_by_charge_Å": {"0": [["As", 1.38, 1.44, 1.38], ["As", -1.38, 1.46, -1.38], ["As", -1.43, -1.38, 1.44], ["As", 1.45, -1.38, -1.43], ["In", 0.02, -2.97, -3.02], ["In", -3.02, -2.97, 0.02], ["In", -0.01, -2.97, 3.03], ["In", 3.03, -2.97, 0.0], ["In", -3.0, 0.08, -3.0], ["In", 3.01, 0.08, 3.01], ["In", -3.02, 0.06, 3.03], ["In", 3.03, 0.06, -3.02], ["In", 0.01, 3.06, -3.0], ["In", -3.01, 3.06, 0.01], ["In", 3.01, 3.06, 0.0], ["In", 0.01, 3.06, 3.01]]}}}, "notes": {"on all the methods": ["Charges from +1 to −3 were calculated, in a supercell of 54 atoms whose images lie 12.9 Å apart. There, at one mean-value k-point, away from Γ, VASP relaxed 33 defect structures with PBEsol, and then, with r²SCAN+rVV10, the best at each charge that the defect held. A relaxation stops, often at its first step in the second functional, once it is predicted to gain under 4 meV more in the first or 8 meV in the second (16 after its first step), and that gain is counted. One that runs out of steps may have up to 50 meV left. The size correction (after Kumagai and Oba) uses a static permittivity of 14.7, from our DFT code's perturbation theory with HSE06. Of the structures in PBEsol, 8 began from random distortions, at charges of 0 and −1. Where PBEsol left other forms near the best there, the lowest few were relaxed in r²SCAN+rVV10 too. That stage found no clearly lower state that is counted.", "Only the nearest neighbours are listed, so longer bonds may be left out.", "Every value leaves out spin–orbit coupling, which in r²SCAN+rVV10 narrows the host's gap by 0.11 eV (80%).", "The host was relaxed with its symmetry kept. On a coarser k-mesh that both codes took, VASP's gap with the supercell's PAW files differs from our DFT code's in HSE06 by −0.006 eV (−1.5%), and in DD-RSH-CAM by −0.042 eV (−7.8%). The conduction-band bottom is set by our DFT code's gap, so depths below it from VASP's cells would change by as much against VASP's own.", "DD-RSH-CAM's share of exact exchange comes from the electronic permittivity in HSE06, since r²SCAN nearly closes the gap, and wasn't made self-consistent. Fitted to the screening in the random-phase approximation on r²SCAN's bands, its inverse range is 1.17 Å⁻¹.", "Spin–orbit coupling closes the host's gap in r²SCAN, or nearly does, and may invert its bands, so that gap's change may understate how far the edges move.", "The search can still miss a lower structure. In 91 settled defects of a random sample, twelve further random starting structures at each charge that they held lowered the least energy at some Fermi level by over 0.1 eV in 11, in r²SCAN's first supercell. The median of those falls was 0.4 eV (17% of the gap), and the largest 1.9 eV. Counting unstable charges too, 27 of 424 states fell by over 0.1 eV. This record's values include no such further random structures.", "To scale any error here, 0.1 eV is 23% of this crystal's gap in HSE06. The tests and other runs of ours that the methods' notes cite mostly used earlier builds of the programs."], "on r²SCAN+rVV10": ["Aligned by the mean electrostatic potential, HSE06's valence-band top lies 0.16 eV below r²SCAN+rVV10's, and its conduction-band bottom 0.14 eV above r²SCAN+rVV10's, whose gap is 0.13 eV with the supercell's settings. Unless it is said below, a deep level stays put while those edges move, so its depth changes by that edge's shift.", "With r²SCAN+rVV10, VASP also relaxed the states that are stable or nearly so in a larger supercell, of 128 atoms whose images lie 17.2 Å apart, and corrected them likewise. That changed their energies by −0.02 eV at 0 and 0.00 eV at −1. In that cell they and the perfect crystal were last relaxed with four k-points in place of one, which by itself changed their energies by up to 0.01 eV. The results include those changes, while the structures are the first cell's. Any other charge takes the change of the nearest one that was repeated. Counting from the valence-band top, the first cell alone gave no level in the gap.", "The defect is neutral at every Fermi level, with no level in the gap. No negative state was found to be stable in the gap (though the crossing (0/−1) lies only 0.23 eV inside the conduction band).", "At a charge of 0, with five unpaired electrons and 84% of the atoms' spin on one Fe, it has 4 As at 2.43 to 2.46 Å, where In had 4 As at 2.63 Å.", "Where Fe has a partly filled d or f shell, its levels are less sure, since r²SCAN misplaces such a shell.", "With the Fermi level at the valence-band top, the formation energy is 3.21 eV at a charge of −2 and 5.35 eV at −3. By these runs those charges are never stable, and in a larger cell the defect may not keep them.", "The chemical potentials rest on energies at 0 K in r²SCAN+rVV10, by our DFT code, of the elements, the host and any competing phases, each relaxed within its symmetry and searched for lower magnetic states in small cells. Those phases were picked from lists of known and predicted crystals by earlier calculations and learned potentials' estimates, so one may have been missed. Unmeasured cells that seem to be only the host with a little of the guest weren't counted.", "The potentials depend on a compound of which our lists have no measured structure. If it isn't really so stable, the defect would usually cost less."], "on HSE06": ["Our DFT code then relaxed the perfect cell and four of the defect's structures in HSE06, on the same lattice but without dispersion forces. The perfect cell's atoms hardly moved. The valence-band top is the perfect cell's highest level, moved by HSE06's step from its k-point to the true top, and the gap of 0.4 eV is HSE06's by our DFT code.", "At each structure's end our DFT code searched for a lower electronic state, with the net spin free. The atoms were held in that search, so it can miss a state that is lower only once they have moved. For the states that count it found none more than 0.03 eV lower.", "With r²SCAN+rVV10, VASP also relaxed the states that are stable or nearly so in a larger supercell, of 128 atoms whose images lie 17.2 Å apart, and corrected them likewise. That changed their energies by −0.02 eV at 0 and 0.00 eV at −1. In that cell they and the perfect crystal were last relaxed with four k-points in place of one, which by itself changed their energies by up to 0.01 eV. HSE06 wasn't run in that cell, and its energies at those charges are given the same changes. Any other charge takes the change of the nearest one that was repeated.", "As the Fermi level rises through the gap, the defect's charge goes from 0 to −1. (0/−1) lies 0.29 eV above the valence-band top and 0.13 eV below the conduction-band bottom. No positive state was found to be stable in the gap.", "Counting from the valence-band top, the study from r²SCAN+rVV10's energies, in the same gap, has no level in the gap.", "At a charge of −1, with four unpaired electrons and 89% of the atoms' spin on one Fe, it has 4 As at 2.49 Å, where In had 4 As at 2.63 Å. At a charge of 0, with five unpaired electrons and 77% of the atoms' spin on one Fe, it has 4 As at 2.48 Å, where In had 4 As at 2.63 Å.", "In HSE06 some of the charge is in a band at a charge of −3, so that state is left out.", "The defect's own relaxation in HSE06 gained 0.03 eV at 0, 0.09 eV at −1 and 0.08 eV at −2.", "Where Fe has a partly filled d or f shell, its levels are less sure, since its starting structures and spins come from semilocal functionals, and a hybrid too can misplace such a shell."], "on DD-RSH-CAM": ["Our DFT code then relaxed the perfect cell and four of the defect's structures in DD-RSH-CAM, on the same lattice but without dispersion forces. The perfect cell's atoms hardly moved. The valence-band top is the perfect cell's highest level, moved by DD-RSH-CAM's step from its k-point to the true top, and the gap of 0.5 eV is DD-RSH-CAM's by our DFT code. DD-RSH-CAM's share of exact exchange falls from 100% at short range to 8% at long range, which is the inverse of the crystal's electronic permittivity, and is half way between at 0.4 Å.", "At each structure's end our DFT code searched for a lower electronic state, with the net spin free. The atoms were held in that search, so it can miss a state that is lower only once they have moved. For the states that count it found none more than 0.03 eV lower.", "With r²SCAN+rVV10, VASP also relaxed the states that are stable or nearly so in a larger supercell, of 128 atoms whose images lie 17.2 Å apart, and corrected them likewise. That changed their energies by −0.02 eV at 0 and 0.00 eV at −1. In that cell they and the perfect crystal were last relaxed with four k-points in place of one, which by itself changed their energies by up to 0.01 eV. DD-RSH-CAM wasn't run in that cell, and its energies at those charges are given the same changes. Any other charge takes the change of the nearest one that was repeated.", "As the Fermi level rises through the gap, the defect's charge goes from 0 to −1. (0/−1) lies 0.27 eV above the valence-band top and 0.27 eV below the conduction-band bottom. No positive state was found to be stable in the gap.", "Counting from the valence-band top, the study from r²SCAN+rVV10's energies, in HSE06's gap of 0.4 eV, has no level in the gap.", "At a charge of −1, with four unpaired electrons and 95% of the atoms' spin on one Fe, it has 4 As at 2.54 Å, where In had 4 As at 2.63 Å. At a charge of 0, with five unpaired electrons and 85% of the atoms' spin on one Fe, it has 4 As at 2.50 Å, where In had 4 As at 2.63 Å.", "In DD-RSH-CAM some of the charge is in a band at a charge of −2 and −3, so those are left out.", "The defect's own relaxation in DD-RSH-CAM gained 0.08 eV at 0 and 0.20 eV at −1.", "At a charge of −1 the defect can capture a hole from the valence-band top, which frees 0.27 eV. The atoms then move, by 1.5 amu^½ Å in mass-weighted distance, and give 0.12 eV to phonons, so the emission peaks at 0.15 eV. Of that relaxation, 0.03 eV is the correction for the cell's size, mostly for the ions' polarisation beyond it. The motion and its forces are only those within the cell. By the forces that set off that motion, the phonons' mean energy is 23 meV, and so the Huang–Rhys factor is 5.2. That makes the band 0.13 eV wide at half its height in the cold, and 0.19 eV at 300 K. The two states' parabolas cross 0.04 eV up, which is the classical barrier to capture without light. Any error in DD-RSH-CAM's gap passes into these energies. Stiff modes rule the phonons' mean energy, so the Huang–Rhys factor is a lower bound. This isn't the light of a transition within Fe's own d or f shells, which wasn't calculated. By these energies so much of what the capture frees goes to phonons that it would hardly give light, so its peak and width are only for information. This hybrid's light, as it's calculated here, wasn't checked against measurement.", "Where Fe has a partly filled d or f shell, its levels are less sure, since its starting structures and spins come from semilocal functionals, and a hybrid too can misplace such a shell."]}, "run_times": ["HSE06 single point, with a search for lower states, in our DFT code (54 atoms): 18 s on one H200.", "HSE06 relaxation, with a search for lower states, in our DFT code, 5 runs (54 atoms): 15 to 42 s each on one H200.", "HSE06 band edges of the host in our DFT code (2 atoms): 5 s on 16 vCPUs (AMD EPYC).", "DD-RSH-CAM single point, with a search for lower states, in our DFT code, 2 runs (54 atoms): 18 to 32 s each on one H200.", "DD-RSH-CAM relaxation, with a search for lower states, in our DFT code, 5 runs (54 atoms): 13 to 214 s each on one H200.", "DD-RSH-CAM band edges of the host in our DFT code (2 atoms): 7 s on 16 vCPUs (AMD EPYC).", "HSE06 single point of a reference in our DFT code, 2 runs (1 atoms): 20 to 43 s each on 8 vCPUs (AMD EPYC).", "r²SCAN+rVV10 single point, with a search for lower states, in our DFT code, 2 runs (54 atoms): 58 to 126 s each on 8 vCPUs (AMD EPYC).", "r²SCAN+rVV10 single point of a reference in our DFT code, 2 runs (1 atoms): 4 to 5 s each on 8 vCPUs (AMD EPYC)."]}